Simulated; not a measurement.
{"formula": "La2SnBi6", "space_group": "C2/m", "property": "optical response and colour of a metal", "method": {"name": "r²SCAN+rVV10", "program": "dft", "known_error": "In our tests on 21 metals, its reflectance near 633 nm missed the measured one by 4 percentage points in the median, but by 19 to 28 in copper, TiN and AuAl₂, and in an earlier test by 38 in VN."}, "notes": ["The spectrum is that of independent particles, without local fields or spin–orbit coupling. The free electrons' damping isn't calculated, but taken as 0.1 eV. The transitions between bands are smeared by 0.1 eV, and their lifetimes, which would smooth peaks and dips, are left out.", "A reflectance is a flat surface's at normal incidence, and the colour is that of its mirror reflection in daylight. They and ε are means over polarisations. The film is free-standing and has that mean ε, and the sunlight is AM1.5G. The sphere is far smaller than the wavelength, and a value for a range is a mean over photon energy.", "r²SCAN+rVV10 misplaces the f levels of La, so the transitions from or to them are unreliable.", "The lowest plasmon is taken as the first energy at which ε₁ rises through zero with an ε₂ under 2, or under 5 if that zero is sharp. The strongest peak of energy loss can lie far higher. Over 8 eV ε₁ often grazes zero, so the plasmon can be many eV wide, and another zero could have counted. Its energy hasn't been tested against measurement."], "values": {"unscreened_plasma_energy_of_free_electrons_eV": 3.18, "least_unscreened_plasma_energy_over_polarisations_eV": 2.91, "polarisation_of_plasmon_and_onset": "in the direction in which the crystal conducts best", "lowest_plasmon_eV": 14.01, "interband_onset_eV": null, "reflectance_percent": {"450 nm": 61, "550 nm": 62, "633 nm": 63, "650 nm": 63}, "permittivity_at_633_nm": {"ε1": -7.9, "ε2": 26}, "interband_ε2": {"0.5 eV": 69, "0.75 eV": 55, "1 eV": 54, "1.25 eV": 41, "1.5 eV": 37, "2 eV": 25, "3 eV": 14, "5 eV": 6.6}, "plasmonic_quality_−ε1/ε2_at_633_nm": 0.3, "colour_CIELAB": {"L*": 83, "a*": 0, "b*": 0, "C*": 0}, "sunlight_absorbed_by_an_opaque_piece_percent": 36, "daylight_through_a_10_nm_film_percent": 18, "width_of_hyperbolic_range_eV": 0.0, "absorption_of_a_small_sphere_in_water_um2_per_um3": {"400 to 700 nm": 13, "700 to 1350 nm": 3.9}, "mean_interband_ε2_from_800_to_2500_nm": 50}, "structure": {"cell": {"a": 17.052, "b": 4.568, "c": 8.375, "beta": 118.27}, "sites": [["La", "4i", 0.4406, 0, 0.6751], ["Sn", "2a", 0, 0, 0], ["Bi", "4i", 0.0919, 0, 0.6599], ["Bi", "4i", 0.2147, 0, 0.3251], ["Bi", "4i", 0.338, 0, 0.9632]], "relaxed_in": "r²SCAN+rVV10", "starting_structure": "a calculated one from the Alexandria database"}, "ground_state": {"method": "r²SCAN+rVV10", "program": "dft", "energy_above_hull_meV_per_atom": 81, "magnetic_order": "none"}, "notes_on_the_results": {"notes": ["The free electrons' plasma energy is 3.18 eV (3.3 at 22° from c, 3.3 along b and 2.9 at 50° from a). The plasmon is given for light polarised in the direction in which the crystal conducts best. That polarisation's ε₁ first rises through zero at 0.73 eV, but with an ε₂ of 49 that is too damped to count as a plasmon. The lowest zero that is sharp, or has little loss, is the plasmon at 14.01 eV.", "For light polarised in the direction in which the crystal conducts best, the ε₂ of the transitions between bands is already over 1 at 0.3 eV, the lowest energy that is looked at, so no onset is given. A clear window, in which it stays under 1 just above the plasmon, is looked for only where the plasmon lies under 5 eV.", "At 633 nm, by axis, ε is −16 + 32i at 43° from c, −8.5 + 25i along b and 0.87 + 21i at 15° from a. Depending on the polarisation, the reflectance runs from 54 to 71%, a contrast of 17 points.", "The absorption of a small sphere of it in water has no strong, clear peak between 0.5 and 5 eV, but rises to 79 μm² per μm³ by 5 eV. The sphere's plasmon needs ε₁ near −3.5 and a small ε₂.", "From 0.35 eV to 2.28 eV, ε₁ is negative for one polarisation and positive for another. But to count as hyperbolic it has to be larger in size than ε₂ in both, and no such range is 0.05 eV wide. Within that stretch it comes nearest at 0.57 eV, where ε is −32 + 80i along b and 26 + 66i at 48° from c."]}, "run_times": {"this_property": ["r²SCAN+rVV10 single point with independent-particle optics (9 atoms, 240 k-points, 165 bands, k·p interpolation between the k-points): 70 s on 16 vCPUs (AMD EPYC)."]}}